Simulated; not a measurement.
{"series": "Hf(N(CH3)2)* → Hf* + N(CH3)2*, on the clean faces of conductors", "what_changes": "the face", "about": "These values are gathered from the members' own records, and the series may have further members that aren't given here. A pair of members is compared in the methods that have both. The methods disagree on it if two put it in opposite orders, each by more than any stated margin, and it's otherwise too close to tell if one is within that margin. Signs are counted likewise. A percentage is null where the mean size is within the margin. Agreement between methods doesn't show that they're right.", "quantities": [{"quantity": "the reaction's energy, in eV", "methods_and_checks": ["Plane-wave PAW DFT. rev-vdW-DF2 made the structures and vibrations, from starts that learned potentials proposed, and r²SCAN+rVV10, optB88-vdW and RPBE are single points on those structures. optB88-vdW is close kin to rev-vdW-DF2, so their agreement shows little, and RPBE has no dispersion, so it binds large fragments too weakly. A star marks what is adsorbed. Each fragment is alone in its cell on a clean face, where a film that grows is crowded and rough. Energies are electronic, with no zero-point energy unless they say so. Against 9 binding energies of H, O and small molecules on Ru, Rh and Ir, derived from measurements, the mean absolute error was 0.33 eV (29% of the mean size) in rev-vdW-DF2, 0.49 (43%) in r²SCAN+rVV10, 0.33 (29%) in optB88-vdW and 0.29 (25%) in RPBE. In rev-vdW-DF2, all of them were too strong. RPBE's error is mostly that of NH₃ and two alkanes, which it binds too weakly or not at all. In rev-vdW-DF2, 7 differences between them of over 0.2 eV (0.61 on average) were 25% off, and 100% had the right sign. So rev-vdW-DF2 missed our pass mark (0.2 eV and 25%, with differences under 50% off and 85% right in sign). Trends between faces are barely tested. No measured case had a halogen, a precursor or a large ligand, or was on Mo or a compound. In all 26 whole reactions that were checked against tabulated enthalpies (of metal halides, carbonyls and RuO₄), all four methods put the way from the gaseous precursor to the film too far uphill, by a mean 1.6 to 1.9 eV a molecule (47% to 57% of the mean size). Their spread doesn't show this error, and how it's shared among the steps is unknown."], "members": [{"member": "HfN(100)", "rev-vdW-DF2": 0.92, "r²SCAN+rVV10": 0.87, "optB88-vdW": 0.85, "RPBE": 0.63}, {"member": "HfSi(210)", "rev-vdW-DF2": 1.07, "r²SCAN+rVV10": 1.32, "optB88-vdW": 1.01, "RPBE": 0.87}], "agreement": {"margin": 0.05, "all methods but RPBE": {"on_each_member's_sign": {"agree": 2, "disagree": 0}, "on_each_pair's_order": {"agree": 1, "disagree": 0}}, "all methods": {"on_each_member's_sign": {"agree": 2, "disagree": 0}, "on_each_pair's_order": {"agree": 1, "disagree": 0}}, "r²SCAN+rVV10 against rev-vdW-DF2": {"on_each_member's_sign": {"agree": 2, "disagree": 0}, "on_each_pair's_order": {"agree": 1, "disagree": 0}, "mean_difference": 0.1, "mean_absolute_difference_as_percent_of_the_mean_size": 15.1, "mean_absolute_difference_in_changes_between_members_as_percent_of_their_mean_size": 200.0}, "optB88-vdW against rev-vdW-DF2": {"on_each_member's_sign": {"agree": 2, "disagree": 0}, "on_each_pair's_order": {"agree": 1, "disagree": 0}, "mean_difference": -0.065, "mean_absolute_difference_as_percent_of_the_mean_size": 6.5, "mean_absolute_difference_in_changes_between_members_as_percent_of_their_mean_size": 6.7}, "RPBE against rev-vdW-DF2": {"on_each_member's_sign": {"agree": 2, "disagree": 0}, "on_each_pair's_order": {"agree": 1, "disagree": 0}, "mean_difference": -0.245, "mean_absolute_difference_as_percent_of_the_mean_size": 24.6, "mean_absolute_difference_in_changes_between_members_as_percent_of_their_mean_size": 60.0}}}, {"quantity": "the barrier, as the rise from the reactants to the highest of them, the top and the products, in eV", "methods_and_checks": ["Plane-wave PAW DFT. rev-vdW-DF2 made the structures and vibrations, from starts that learned potentials proposed, and r²SCAN+rVV10, optB88-vdW and RPBE are single points on those structures. optB88-vdW is close kin to rev-vdW-DF2, so their agreement shows little, and RPBE has no dispersion, so it binds large fragments too weakly. A star marks what is adsorbed. Each fragment is alone in its cell on a clean face, where a film that grows is crowded and rough. Energies are electronic, with no zero-point energy unless they say so. Against 15 barriers of small molecules on Ru, Rh, Ir and NiAl, derived from measurements (three are those of functionals that match molecular beams, one of them RPBE), the mean absolute error was 0.41 eV (46% of the mean size) in rev-vdW-DF2, 0.50 (55%) in r²SCAN+rVV10, 0.35 (39%) in optB88-vdW and 0.16 (18%) in RPBE. On average rev-vdW-DF2 put the 7 from the gas 0.56 eV (77%) too low, the 5 splittings on the surface 0.29 eV (31%) too low and the 3 recombinations 0.28 eV (22%) too high. In rev-vdW-DF2, 29 differences between them of over 0.2 eV (0.87 on average) were 58% off, and 86% had the right sign. So rev-vdW-DF2 missed our pass mark (0.2 eV and 25%, with differences under 50% off and 85% right in sign). RPBE met it. Trends between faces are barely tested. No measured case had a halogen, a precursor or a large ligand, or was on Mo or a silicide. In all 26 whole reactions that were checked against tabulated enthalpies (of metal halides, carbonyls and RuO₄), all four methods put the way from the gaseous precursor to the film too far uphill, by a mean 1.6 to 1.9 eV a molecule (47% to 57% of the mean size). Their spread doesn't show this error, and how it's shared among the steps is unknown."], "members": [{"member": "HfN(100)", "rev-vdW-DF2": 1.23, "r²SCAN+rVV10": 1.25, "optB88-vdW": 1.19, "RPBE": 1.16}, {"member": "HfSi(210)", "rev-vdW-DF2": 1.55, "r²SCAN+rVV10": 1.63, "optB88-vdW": 1.45, "RPBE": 1.38}], "agreement": {"margin": 0.05, "all methods but RPBE": {"on_each_member's_sign": {"agree": 2, "disagree": 0}, "on_each_pair's_order": {"agree": 1, "disagree": 0}}, "all methods": {"on_each_member's_sign": {"agree": 2, "disagree": 0}, "on_each_pair's_order": {"agree": 1, "disagree": 0}}, "r²SCAN+rVV10 against rev-vdW-DF2": {"on_each_member's_sign": {"agree": 2, "disagree": 0}, "on_each_pair's_order": {"agree": 1, "disagree": 0}, "mean_difference": 0.05, "mean_absolute_difference_as_percent_of_the_mean_size": 3.6, "mean_absolute_difference_in_changes_between_members_as_percent_of_their_mean_size": 18.7}, "optB88-vdW against rev-vdW-DF2": {"on_each_member's_sign": {"agree": 2, "disagree": 0}, "on_each_pair's_order": {"agree": 1, "disagree": 0}, "mean_difference": -0.07, "mean_absolute_difference_as_percent_of_the_mean_size": 5.0, "mean_absolute_difference_in_changes_between_members_as_percent_of_their_mean_size": 18.8}, "RPBE against rev-vdW-DF2": {"on_each_member's_sign": {"agree": 2, "disagree": 0}, "on_each_pair's_order": {"agree": 1, "disagree": 0}, "mean_difference": -0.12, "mean_absolute_difference_as_percent_of_the_mean_size": 8.6, "mean_absolute_difference_in_changes_between_members_as_percent_of_their_mean_size": 31.3}}}]}